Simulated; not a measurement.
{"title": "Cl* + H* → HCl(g), at neighbouring atoms of two dimers in one row (Ge–Cl and Ge–H) on otherwise H-covered Si(001)-2×1", "sort": "recombinative desorption", "process": "epitaxy on Si from the vapour, or its doping, pretreatment or contamination", "equation": "Cl* + H* → HCl(g)", "surface": "H-covered Si(001)-2×1: rows of dimers, eight to a cell. Each dangling bond bears H, except at the reacting site. The site is neighbouring atoms of two dimers in one row (Ge and Ge), of which the first bears Cl and the second H. In the equation, * marks a group on the surface.", "series": [{"series": "recombinative desorption, as the reaction changes (crystal: Si; face: (001)-2×1; cover of the other sites: H; site: neighbouring atoms of two dimers in one row; site's atoms: Ge and Ge)", "what_changes": "the reaction", "here": "Cl* + H* → HCl(g), at neighbouring atoms of two dimers in one row (Ge–Cl and Ge–H)"}, {"series": "recombinative desorption, as the site's atoms change (reaction: Cl* + H* → HCl(g); crystal: Si; face: (001)-2×1; cover of the other sites: H; site: neighbouring atoms of two dimers in one row)", "what_changes": "the site's atoms", "here": "at neighbouring atoms of two dimers in one row (Ge–Cl and Ge–H)"}, {"series": "recombinative desorption, as the site changes (reaction: Cl* + H* → HCl(g); crystal: Si; face: (001)-2×1; cover of the other sites: H; site's atoms: Ge and Ge)", "what_changes": "the site", "here": "at neighbouring atoms of two dimers in one row (Ge–Cl and Ge–H)"}, {"series": "recombinative desorption, as the cover of the other sites changes (reaction: Cl* + H* → HCl(g); crystal: Si; face: (001)-2×1; at neighbouring atoms of two dimers in one row (Ge–Cl and Ge–H))", "what_changes": "the cover of the other sites", "here": "H"}, {"series": "recombinative desorption, as the crystal changes (reaction: Cl* + H* → HCl(g); face: (001)-2×1; cover of the other sites: H; strain: that of growth on Si; at neighbouring atoms of two dimers in one row (Ge–Cl and Ge–H))", "what_changes": "the crystal", "here": "Si"}], "method": {"slab": "The slab has 7 atomic layers, and was built at the bulk's r²SCAN+rVV10 lattice constants. Its lowest two layers are held, as is the underside's ending of H. The top's reconstruction and cover were chosen, and weren't tested against others. For this record DFT relaxed all but the 64 held atoms of the slab's 160 (Ge₂Si₁₁₀H₄₇Cl), in a periodic cell of 15.37 by 15.37 Å at 90° (2.36 nm²) that is 25 Å high.", "dft": "Plane-wave PAW DFT in our DFT code, with a cutoff of 510 eV (around which the plane waves fade out), the single k-point (0.25, 0.25), Gaussian smearing of 0.02 eV and a dipole correction. Each gas is one molecule in a box, at the same cutoff. Structures were converged on r²SCAN+rVV10's own forces, to 0.03 eV/Å unless a doubt says otherwise, by our optimiser, in which a learned potential only chooses the next point. Each energy is then a single point with a search for lower electronic states, magnetic ones included. The values in HSE06-D3(BJ), rev-vdW-DF2 and RPBE are such single points on r²SCAN+rVV10's structures, and not those methods' own minima or saddles. RPBE has no dispersion term, so can put a state that dispersion binds, as it does a large adsorbed molecule, far too high.", "search": "Paths were searched with the potential PET-MAD (PET-MAD-S 1.6, learned from r²SCAN without spin), with D3(BJ) added. From 1 choice of reacting atoms it relaxed 283 poses with the bonds half made, tried to climb from 1 of them to saddles, and drove the bonds from 30 other starts, and found 31 paths, repeats included. 2 of the lowest paths were then tried in DFT. A path, or another reaction altogether, may exist.", "zero_point_terms": "They are harmonic, from the vibrations of 11 atoms at and around the reacting bonds, with all the others held. Each is for r²SCAN+rVV10's own states, and needn't suit a method whose value is between others."}, "known_errors": ["This sort of step missed our check against measurements. Against 6 measured barriers to the desorption of H₂ from Si, Ge and diamond, and of HCl and HBr from Ge, with zero-point terms added and the lowest of our mechanisms for each, r²SCAN+rVV10 was off by 0.33 eV on average (15% of their mean size), and too high in 4. On the same structures the error was 0.34 eV (15%) in HSE06-D3(BJ), 0.43 eV (19%) in rev-vdW-DF2, 0.49 eV (21%) in RPBE. Of 8 differences over 0.3 eV between those cases, r²SCAN+rVV10 had the right sign in 8, and was off by 0.63 eV (39%) on average. Most of the references rest on desorption peaks with an assumed prefactor, and are uncertain by about 15%. The largest misses, on diamond, are each for one mechanism. ", "In 94 random steps of this kind, a second search with two to four times the tries found a path more than 0.1 eV lower, or one with no barrier, in 6, where barriers averaged 1.0 eV. Six slower ones hadn't ended, and neither search can find a mechanism that wasn't among its routes.", "On our structures, mostly of non-metals, VASP's single points repeated 133 of r²SCAN+rVV10's barriers to 0.008 eV on average (1% of their mean size), and 159 reaction energies to 0.012 eV (1%). A finer k-mesh moved such values by under 0.01 eV on average (under 1%), and by 0.17 eV at most.", "Energies are electronic ones, extrapolated to no smearing, with no zero-point, thermal or entropy terms and no spin–orbit coupling. They hold for this slab and coverage, and the slab's size wasn't varied for this case."], "reacting_bonds": {"where_the_product's_search_began": "the two groups join and leave", "bonds_to_form": ["Cl160–H159"], "bonds_to_break": ["Ge15–H159"], "bonds_free_to_break_or_stay": ["Ge11–Cl160"]}, "outcome": "No path for this step was found, so the barrier is unknown. One search ended thus: “The path has a hump, at which no saddle was found.” The product is the lowest that a separate search with the potential found, relaxed by DFT.", "values": [{"quantity": "barrier", "definition": "No path was found.", "eV": null}, {"quantity": "reaction energy", "definition": "The energy of the products apart less that of the surface before the step. It's negative where the step releases energy. The surface after is the lowest of 3 relaxed forms.", "eV": {"r²SCAN+rVV10": 2.39, "HSE06-D3(BJ)": 2.42, "rev-vdW-DF2": 2.24, "RPBE": 1.92}, "agreement": "The slab's 3 methods with dispersion agree on the sign, and span 0.18 eV, or 8% of r²SCAN+rVV10's value. RPBE, without dispersion, has the same sign as r²SCAN+rVV10.", "zero_point_term_to_add_eV": {"r²SCAN+rVV10": -0.06}}], "states": {"about": "All of these are r²SCAN+rVV10's, unless a key names another method. An atom's number is its place in the cell, and a bonded neighbour is any atom within about 1.3 times the sum of the covalent radii, which at a saddle can be a mere contact. Energies count from the surface before the step, with any arriving gas far away. Stiff vibrations are the harmonic ones above 1300 cm⁻¹, of the atoms around the reacting bonds alone. Bader's charges are left out where their basins were doubtful, and on a slab with covalent bonds between like atoms, where their signs can mislead. Löwdin's are on another scale, and are too positive by the electrons that their orbitals miss, as their mean shows. Atoms' moments are Hirshfeld's. A slab's gap and edges are those of the whole thin slab at its k-points, surface states and underside included, so they aren't the material's own. Those points omit Γ, so they can overstate even the slab's gap, and serve only to compare states. Where a molecule has no bound empty level, its LUMO is a state of its box. The dipole is the whole cell's, and is positive where its positive end is on top.", "in_order": [{"state": "the surface before the step", "is": "a minimum", "energy_eV": 0.0, "lengths_Å": {"Cl160–H159": 3.9, "Ge15–H159": 1.53, "Ge11–Cl160": 2.19}, "stiff_vibrations_per_cm": [2080, 2164, 2171], "bonded_neighbours_Å": {"Ge11": "Cl160 2.19, Si27 2.39, Si23 2.39, Si12 2.45", "Ge15": "H159 1.53, Si27 2.39, Si31 2.39, Si16 2.45", "H159": "Ge15 1.53", "Cl160": "Ge11 2.19"}, "loewdin_charges_e": {"Ge11": 0.25, "Ge15": 0.04, "H159": 0.0, "Cl160": -0.28, "mean of all atoms": 0.04}, "gap_eV": {"r²SCAN+rVV10": 1.98, "HSE06-D3(BJ)": 2.44}, "band_edges_from_the_vacuum_eV": {"r²SCAN+rVV10": {"highest_filled": -5.54, "lowest_empty": -3.56}, "HSE06-D3(BJ)": {"highest_filled": -5.79, "lowest_empty": -3.35}}, "dipole_e_Å": -0.02}, {"state": "the surface after the step", "is": "a minimum", "stiff_vibrations_per_cm": [2159, 2161], "bonded_neighbours_Å": {"Ge11": "Si27 2.38, Si23 2.39, Si12 2.46", "Ge15": "Si27 2.38, Si31 2.39, Si16 2.46"}, "loewdin_charges_e": {"Ge11": -0.05, "Ge15": -0.05, "mean of all atoms": 0.04}, "moments_muB": {"cell": 0.0, "Ge15": -0.51, "Ge11": 0.51}, "gap_eV": {"r²SCAN+rVV10": 1.06, "HSE06-D3(BJ)": 1.41}, "band_edges_from_the_vacuum_eV": {"r²SCAN+rVV10": {"highest_filled": -5.12, "lowest_empty": -4.05}, "HSE06-D3(BJ)": {"highest_filled": -5.27, "lowest_empty": -3.86}}, "dipole_e_Å": 0.19}, {"state": "the leaving gas", "is": "a molecule of HCl", "lengths_Å": {"Cl160–H159": 1.28}, "stiff_vibrations_per_cm": [2975], "bonded_neighbours_Å": {"H159": "Cl160 1.28", "Cl160": "H159 1.28"}, "loewdin_charges_e": {"H159": 0.28, "Cl160": -0.19, "mean of all atoms": 0.05}, "homo_lumo_gap_eV": {"r²SCAN+rVV10": 7.77, "HSE06-D3(BJ)": 8.29}}]}, "structures": {"about": "Positions in Å of the reacting groups and the atoms that hold them, with the vacuum along +z. The slab is periodic in its plane, so two bonded atoms may be printed a cell apart. The minima and saddles are r²SCAN+rVV10's.", "the surface before the step": "Ge11 8.42 7.68 14.95; Si12 10.87 7.68 15.00; Ge15 8.40 11.55 15.04; Si16 10.85 11.53 15.00; Si23 7.78 5.71 13.75; Si27 7.78 9.64 13.75; Si31 7.79 13.48 13.76; H159 7.84 11.54 16.46; Cl160 7.60 7.68 16.99", "the surface after the step": "Ge11 8.41 7.66 15.00; Si12 10.86 7.68 14.99; Ge15 8.41 11.55 15.00; Si16 10.86 11.54 14.99; Si23 7.79 5.73 13.75; Si27 7.76 9.61 13.78; Si31 7.79 13.49 13.75"}, "run_times": ["relaxations with the learned potential PET-MAD and D3(BJ) (160 atoms): 24 s on 8 vCPUs (Intel Xeon).", "search for the step's paths with the learned potential PET-MAD and D3(BJ), 2 runs (160 atoms): 1,583 to 3,174 s each on 16 vCPUs (AMD EPYC).", "r²SCAN+rVV10 relaxation in our DFT code, with the learned potential PET-MAD choosing the steps, 4 runs (158 to 160 atoms): 46 to 370 s each on 16 vCPUs (AMD EPYC).", "r²SCAN+rVV10 single point in our DFT code, with a search for lower electronic states, 5 runs (158 to 160 atoms): 89 to 288 s each on 16 vCPUs (AMD EPYC).", "r²SCAN+rVV10 search for saddles and their ends in our DFT code, with the learned potential PET-MAD choosing the steps, 2 runs (160 atoms): 10,463 to 10,580 s each on 16 vCPUs (AMD EPYC).", "search for the lowest product with the learned potential PET-MAD and D3(BJ) (160 atoms): 156 s on 16 vCPUs (AMD EPYC).", "r²SCAN+rVV10 relaxation of a molecule in our DFT code, with the learned potential PET-MAD choosing the steps (2 atoms): 18 s on 8 vCPUs (Intel Xeon).", "r²SCAN+rVV10 single point of a molecule in our DFT code, with a search for lower electronic states (2 atoms): 22 s on 8 vCPUs (Intel Xeon).", "rev-vdW-DF2 single point of a molecule in our DFT code, with a search for lower electronic states (2 atoms): 14 s on 8 vCPUs (Intel Xeon).", "RPBE single point of a molecule in our DFT code, with a search for lower electronic states (2 atoms): 10 s on 8 vCPUs (AMD EPYC).", "HSE06-D3(BJ) single point of a molecule in our DFT code, with a search for lower electronic states (2 atoms): 15 s on 8 vCPUs (AMD EPYC).", "rev-vdW-DF2 single point in our DFT code, with a search for lower electronic states, 2 runs (158 to 160 atoms): 93 to 197 s each on 16 vCPUs (AMD EPYC).", "RPBE single point in our DFT code, with a search for lower electronic states, 2 runs (158 to 160 atoms): 67 to 137 s each on 16 vCPUs (AMD EPYC).", "HSE06-D3(BJ) single point in our DFT code, with a search for lower electronic states, 2 runs (158 to 160 atoms): 21 to 24 s each on one H200.", "r²SCAN+rVV10 force constants by finite differences in our DFT code, 2 runs (158 to 160 atoms): 1,198 to 2,242 s each on 16 vCPUs (AMD EPYC, Intel Xeon).", "r²SCAN+rVV10 force constants by finite differences in our DFT code (2 atoms): 30 s on 8 vCPUs (Intel Xeon)."]}